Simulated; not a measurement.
{"formula": "CaMgTi2O6", "space_group": "R3", "property": "spin–orbit splittings at the band edges", "method": {"name": "r²SCAN with spin–orbit coupling", "program": "dft", "known_error": "In our tests on 11 semiconductors with no atom heavier than tellurium, r²SCAN's split-off energies were typically 5% under the measured ones (in Carrier and Wei, arXiv:cond-mat/0403409), while its gaps are usually too narrow, and its spin splittings have had only one test against measurement (Sakano et al., arXiv:1205.3005)."}, "notes": ["The bands, and so the gap, were made self-consistent with spin–orbit coupling, with no atom moved.", "Coordinates of k are in the reciprocal axes of the conventional cell.", "The remaining notes are on the crystal's structure and ground state.", "In a wide-gap oxide of Ti, V, Nb, Ta, Mo or W, the gap in r²SCAN is typically 0 to 15% below the measured edge of absorption, by our tests."], "values": {"r²SCAN_gap_without_the_coupling_eV": 4.0, "r²SCAN_gap_with_the_coupling_eV": 4.0, "valence_top_at": "near k = (0.41, −0.06, 0.35)", "conduction_bottom_at": "near k = (0.04, 0.44, 0.03)", "valence_spin_splitting_meV": 5, "conduction_spin_splitting_meV": 5}, "structure": {"cell": {"a": 5.182, "c": 14.279}, "sites": [["Ca", "3a", 0, 0, 0], ["Mg", "3a", 0, 0, 0.2767], ["Ti", "3a", 0, 0, 0.487], ["Ti", "3a", 0, 0, 0.7812], ["O", "9b", 0.0156, 0.4181, 0.0527], ["O", "9b", 0.0248, 0.6805, 0.5417]], "relaxed_in": "r²SCAN", "starting_structure": "a calculated one, made by putting other elements into a structure from the Materials Project or the Crystallography Open Database and relaxing it with the learned potential PET-OMat"}, "ground_state": {"method": "r²SCAN", "program": "dft", "energy_above_hull_meV_per_atom": 33, "magnetic_order": "none"}, "notes_on_the_results": {"notes": ["Without the coupling, neither edge is a threefold level that lies clear of the other bands, so no split-off energy is given.", "Spins at the valence edge: the band's two branches lie 5.0 meV apart. The edge lies 0.189 Å⁻¹ from the zone-boundary point k = (0.5, 0, 0.5), where time reversal makes them meet, and 12 meV higher than the band there. That is more than the splitting, so the edge has been moved by something else, and no linear coefficient describes it.", "Spins at the conduction edge: the band's two branches lie 5.0 meV apart. The edge is a valley away from the k-points at which time reversal makes them meet, so it has no linear coefficient."]}, "run_times": {"this_property": ["r²SCAN+SOC single point with band energies (10 atoms, 98 k-points, with a search for the band edges over many further k-points): 15 s on 16 vCPUs (AMD EPYC)."]}}